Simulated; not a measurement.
{"series": "CF3C(O)CO* → CF3CO* + CO*, on the clean faces of conductors", "what_changes": "the face", "about": "These values are gathered from the members' own records, and the series may have further members that aren't given here. A pair of members is compared in the methods that have both. The methods disagree on it if two put it in opposite orders, each by more than any stated margin, and it's otherwise too close to tell if one is within that margin. Signs are counted likewise. A percentage is null where the mean size is within the margin. Agreement between methods doesn't show that they're right.", "quantities": [{"quantity": "the reaction's energy, in eV", "methods_and_checks": ["Plane-wave PAW DFT. rev-vdW-DF2 made the structures and vibrations, from starts that learned potentials proposed, and r²SCAN+rVV10, optB88-vdW and RPBE are single points on those structures. optB88-vdW is close kin to rev-vdW-DF2, so their agreement shows little, and RPBE has no dispersion, so it binds large fragments too weakly. A star marks what is adsorbed. Each fragment is alone in its cell on a clean face, where a film that grows is crowded and rough. Energies are electronic, with no zero-point energy unless they say so. Against 9 binding energies of H, O and small molecules on Ru, Rh and Ir, derived from measurements, the mean absolute error was 0.33 eV (29% of the mean size) in rev-vdW-DF2, 0.49 (43%) in r²SCAN+rVV10, 0.33 (29%) in optB88-vdW and 0.29 (25%) in RPBE. In rev-vdW-DF2, all of them were too strong. RPBE's error is mostly that of NH₃ and two alkanes, which it binds too weakly or not at all. In rev-vdW-DF2, 7 differences between them of over 0.2 eV (0.61 on average) were 25% off, and 100% had the right sign. So rev-vdW-DF2 missed our pass mark (0.2 eV and 25%, with differences under 50% off and 85% right in sign). Trends between faces are barely tested. No measured case had a halogen, a precursor or a large ligand, or was on Mo or a compound."], "members": [{"member": "Ir(100)", "rev-vdW-DF2": -1.57, "r²SCAN+rVV10": -1.72, "optB88-vdW": -1.57, "RPBE": -1.71}, {"member": "Rh(211)", "rev-vdW-DF2": -1.05, "r²SCAN+rVV10": -1.07, "optB88-vdW": -1.07, "RPBE": -1.31}], "agreement": {"margin": 0.05, "all methods but RPBE": {"on_each_member's_sign": {"agree": 2, "disagree": 0}, "on_each_pair's_order": {"agree": 1, "disagree": 0}}, "all methods": {"on_each_member's_sign": {"agree": 2, "disagree": 0}, "on_each_pair's_order": {"agree": 1, "disagree": 0}}, "r²SCAN+rVV10 against rev-vdW-DF2": {"on_each_member's_sign": {"agree": 2, "disagree": 0}, "on_each_pair's_order": {"agree": 1, "disagree": 0}, "mean_difference": -0.085, "mean_absolute_difference_as_percent_of_the_mean_size": 6.5, "mean_absolute_difference_in_changes_between_members_as_percent_of_their_mean_size": 25.0}, "optB88-vdW against rev-vdW-DF2": {"on_each_member's_sign": {"agree": 2, "disagree": 0}, "on_each_pair's_order": {"agree": 1, "disagree": 0}, "mean_difference": -0.01, "mean_absolute_difference_as_percent_of_the_mean_size": 0.8, "mean_absolute_difference_in_changes_between_members_as_percent_of_their_mean_size": 3.8}, "RPBE against rev-vdW-DF2": {"on_each_member's_sign": {"agree": 2, "disagree": 0}, "on_each_pair's_order": {"agree": 1, "disagree": 0}, "mean_difference": -0.2, "mean_absolute_difference_as_percent_of_the_mean_size": 15.3, "mean_absolute_difference_in_changes_between_members_as_percent_of_their_mean_size": 23.1}}}, {"quantity": "the barrier, as the rise from the reactants to the highest of them, the top and the products, in eV", "methods_and_checks": ["Plane-wave PAW DFT. rev-vdW-DF2 made the structures and vibrations, from starts that learned potentials proposed, and r²SCAN+rVV10, optB88-vdW and RPBE are single points on those structures. optB88-vdW is close kin to rev-vdW-DF2, so their agreement shows little, and RPBE has no dispersion, so it binds large fragments too weakly. A star marks what is adsorbed. Each fragment is alone in its cell on a clean face, where a film that grows is crowded and rough. Energies are electronic, with no zero-point energy unless they say so. Against 15 barriers of small molecules on Ru, Rh, Ir and NiAl, derived from measurements (three are those of functionals that match molecular beams, one of them RPBE), the mean absolute error was 0.41 eV (46% of the mean size) in rev-vdW-DF2, 0.50 (55%) in r²SCAN+rVV10, 0.35 (39%) in optB88-vdW and 0.16 (18%) in RPBE. On average rev-vdW-DF2 put the 7 from the gas 0.56 eV (77%) too low, the 5 splittings on the surface 0.29 eV (31%) too low and the 3 recombinations 0.28 eV (22%) too high. In rev-vdW-DF2, 29 differences between them of over 0.2 eV (0.87 on average) were 58% off, and 86% had the right sign. So rev-vdW-DF2 missed our pass mark (0.2 eV and 25%, with differences under 50% off and 85% right in sign). RPBE met it. Trends between faces are barely tested. No measured case had a halogen, a precursor or a large ligand, or was on Mo or a silicide."], "members": [{"member": "Ir(100)", "rev-vdW-DF2": 0.14, "r²SCAN+rVV10": 0.19, "optB88-vdW": 0.12, "RPBE": 0.02}, {"member": "Rh(211)", "rev-vdW-DF2": 0.43, "r²SCAN+rVV10": 0.41, "optB88-vdW": 0.47, "RPBE": 0.58}], "agreement": {"margin": 0.05, "all methods but RPBE": {"on_each_member's_sign": {"agree": 2, "disagree": 0}, "on_each_pair's_order": {"agree": 1, "disagree": 0}}, "all methods": {"on_each_member's_sign": {"agree": 1, "disagree": 0, "too_close_to_tell": 1}, "on_each_pair's_order": {"agree": 1, "disagree": 0}}, "r²SCAN+rVV10 against rev-vdW-DF2": {"on_each_member's_sign": {"agree": 2, "disagree": 0}, "on_each_pair's_order": {"agree": 1, "disagree": 0}, "mean_difference": 0.015, "mean_absolute_difference_as_percent_of_the_mean_size": 12.3, "mean_absolute_difference_in_changes_between_members_as_percent_of_their_mean_size": 24.1}, "optB88-vdW against rev-vdW-DF2": {"on_each_member's_sign": {"agree": 2, "disagree": 0}, "on_each_pair's_order": {"agree": 1, "disagree": 0}, "mean_difference": 0.01, "mean_absolute_difference_as_percent_of_the_mean_size": 10.5, "mean_absolute_difference_in_changes_between_members_as_percent_of_their_mean_size": 20.7}, "RPBE against rev-vdW-DF2": {"on_each_member's_sign": {"agree": 1, "disagree": 0, "too_close_to_tell": 1}, "on_each_pair's_order": {"agree": 1, "disagree": 0}, "mean_difference": 0.015, "mean_absolute_difference_as_percent_of_the_mean_size": 47.4, "mean_absolute_difference_in_changes_between_members_as_percent_of_their_mean_size": 93.1}}}]}